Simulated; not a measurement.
{"formula": "Au2Zn3Sn2", "space_group": "P6_3/mmc", "property": "electric field gradients and quadrupole couplings", "method": {"name": "r²SCAN", "program": "dft", "known_error": "These runs use's own PAW data, which differ from the ground state's."}, "notes": ["The gradients are for atoms at rest. Vzz is the tensor's principal value of largest size. A coupling is the size of eQVzz/h, for the isotope's tabulated quadrupole moment Q (Stone, IAEA, INDC(NDS)-0833, 2021). A site's number counts its element's sites in the structure's order.", "Spin–orbit coupling is left out, which can move the gradients at and beside Au and Sn. In our tests it moved some heavy elements' by next to nothing, and Bi's in Bi₂Se₃ by over half.", "The remaining notes are on the crystal's structure and ground state.", "r²SCAN puts grey tin, the reference for Sn, about 0.1 eV per atom too far below white tin, the metal (against the real difference in Mehl et al., arXiv:2010.07168). So a metal's formation energy can be about 0.1 eV too high for each Sn atom, as our fit to measured intermetallics also finds, with a wide scatter. That changes its energy above the hull only where elemental Sn is a competing phase."], "caution": "Some of these results are doubtful; see the notes after them.", "structure": {"cell": {"a": 4.491, "c": 15.841}, "sites": [["Au", "2a", 0, 0, 0], ["Au", "2c", "1/3", "2/3", 0.25], ["Zn", "2d", "1/3", "2/3", 0.75], ["Zn", "4e", 0, 0, 0.1695], ["Sn", "4f", "1/3", "2/3", 0.0725]], "relaxed_in": "r²SCAN", "starting_structure": "a calculated one, made by putting other elements into a structure from the Materials Project or the Crystallography Open Database and relaxing it with the learned potential PET-OMat"}, "values": {"sites": {"Au1": {"Vzz_1e21_V_per_m2": -2.48, "asymmetry": 0.0, "Vzz_axis": "along c (towards a neighbouring Zn)", "isotope": "197Au", "quadrupole_coupling_size_MHz": 32.8, "highest_NQR_line_MHz": 16.4}, "Au2": {"Vzz_1e21_V_per_m2": 4.69, "asymmetry": 0.0, "Vzz_axis": "along c (towards a neighbouring Sn)", "isotope": "197Au", "quadrupole_coupling_size_MHz": 62.0, "highest_NQR_line_MHz": 31.0}, "Zn1": {"Vzz_1e21_V_per_m2": 10.4, "asymmetry": 0.0, "isotope": "67Zn", "quadrupole_coupling_size_MHz": 30.7, "highest_NQR_line_MHz": 9.22}, "Zn2": {"Vzz_1e21_V_per_m2": -3.05, "asymmetry": 0.0, "isotope": "67Zn", "quadrupole_coupling_size_MHz": 9.01, "highest_NQR_line_MHz": 2.7}, "Sn": {"Vzz_1e21_V_per_m2": 1.19, "asymmetry": 0.0}}}, "ground_state": {"method": "r²SCAN", "program": "dft", "energy_above_hull_meV_per_atom": 60, "magnetic_order": "none"}, "notes_on_the_results": {"notes": ["At Au1, a coarser mesh of k-points changes the gradient by 19%.", "At Au2, a coarser mesh of k-points changes the gradient by 13%.", "By Löwdin's projections in the DFT code, Au1's d orbitals hold 9.60 electrons, and dxy + dx²−y² − (dxz + dyz)/2 − dz² is −0.01, with z along the axis of Vzz; Au2's d orbitals hold 9.70 electrons, and dxy + dx²−y² − (dxz + dyz)/2 − dz² is +0.05, with z along the axis of Vzz. These counts move charge from anions to cations, so they compare only between sites with like neighbours, and to about 0.03 electron. A positive imbalance makes Vzz more positive, but uneven p orbitals, which aren't counted, often outweigh it.", "The gradient at Au1 and Au2 is less sure than the known error says. Those of linear gold(I) were 11 to 38% too small, and those of square-planar gold(III) up to 1.9 mm/s off, most of all where the measured one is near zero.", "At Zn1, Zn2 and Sn, a coarser mesh of k-points may change the gradient by up to a quarter, or by 0.04 × 10²¹ V/m² where it is small."]}, "run_times": {"this_property": ["r²SCAN single point with electric field gradients (14 atoms, 784 k-points): 51 s on 4 vCPUs (Intel Xeon).", "r²SCAN single point with electric field gradients on a coarser k-mesh as a check (14 atoms, 484 k-points): 18 s on 4 vCPUs (Intel Xeon).", "r²SCAN single point (14 atoms, 484 k-points): 69 s on 4 vCPUs (Intel Xeon).", "Together these used 9.2 vCPU-minutes."]}}